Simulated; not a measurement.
{"formula": "In4AsP3", "space_group": "Amm2", "property": "point defect", "of": {"defect": "S on P's site", "site": ["P", "4d", 0, 0.2493, 0.6208]}, "method": {"name": "r²SCAN+rVV10 supercell at one k-point, searched from several starting structures in PBEsol, corrected for its size, and set against HSE06's band edges", "program": "VASP 6.6.1, with our DFT code for the band edges and the permittivity, and pydefect 0.10.1 for the correction", "known_error": "Twenty donors' levels were 0.15 eV from measured ones on average, but the seven deeper than 0.1 eV were 0.4 off and the worst 1.4; formation energies were 0.5 eV off for Schottky and Frenkel pairs, nearly all in halides, and a like calculation of neutral oxygen vacancies was 0.8 eV off."}, "notes": ["Charges from +3 to −1 were calculated, in a supercell of 48 atoms whose images lie 11.1 Å apart. There, at one mean-value k-point, away from Γ, VASP relaxed 18 defect structures with PBEsol, and then, with r²SCAN+rVV10, the best at each charge that the defect held. A relaxation stops, often at its first step in the second functional, once it is predicted to gain under 4 meV more in the first or 8 meV in the second, and that gain is counted. One that runs out of steps may have up to 50 meV left. The size correction (after Kumagai and Oba) uses a static permittivity of 13.1 to 13.2 by axis. Of two sites it is on the one that is lowest at a charge of +1, by 0.04 eV in PBEsol. Its other charges were started only there, and on another site its levels may differ.", "Only the nearest neighbours are listed, so longer bonds may be left out."], "caution": "Some of these results are doubtful; see the notes after them.", "values": {"host_band_gap_eV": 1.1, "stable_charges": [1, 0], "transition_levels": [{"charges": "+1/0", "above_valence_band_eV": 1.09, "below_conduction_band_eV": 0.01, "kind": "shallow donor"}], "formation_energy_with_fermi_level_at_valence_band_top_eV": {"+1": -0.6, "0": 0.49}, "formation_energy_with_fermi_level_in_mid_gap_eV": -0.05, "growth_for_these_energies": {"favours_the_defect": "most", "chemical_potentials_from_elements_at_0_K_eV": {"S": -1.04, "P": -0.33}, "in_equilibrium_with": ["solid InAs from the Materials Project", "solid InS from the Materials Project"]}}, "structure": {"cell": {"a": 4.195, "b": 8.392, "c": 11.87}, "sites": [["In", "2a", 0, 0, 0], ["In", "2a", 0, 0, 0.4955], ["In", "4e", 0.5, 0.2456, 0.2438], ["As", "2b", 0.5, 0, 0.8704], ["P", "2b", 0.5, 0, 0.371], ["P", "4d", 0, 0.2493, 0.6208]], "relaxed_in": "r²SCAN+rVV10", "starting_structure": "a calculated one from the Materials Project"}, "ground_state": {"method": "r²SCAN+rVV10", "program": "our DFT code", "energy_above_hull_meV_per_atom": 4, "magnetic_order": "none"}, "notes_on_the_results": {"notes": ["Aligned by the mean electrostatic potential, HSE06's valence-band top lies 0.20 eV below r²SCAN+rVV10's, and its conduction-band bottom 0.13 eV above r²SCAN+rVV10's, whose gap is 0.77 eV with the supercell's settings. Unless it is said below, a deep level stays put while those edges move, so its depth changes by that edge's shift.", "The level (+1/0) is shallow: no deeper state of its electron was found by a search that began in PBEsol, and a hydrogen-like model with a calculated band mass of 0.083 free-electron masses binds it by under 0.01 eV.", "At a charge of +1, it has 4 In at 2.62 to 2.65 Å, where P had 4 In at 2.56 Å.", "These energies put the crystal 4 meV per atom above its competing phases of other formulas, which is within the functional's error, so it is taken as level with them, which narrows the chemical potentials' range or fixes them.", "With the Fermi level at the valence-band top, the formation energy is 1.93 eV at a charge of +3 and 2.98 eV at −1. By these runs those charges are never stable, and in a larger cell the defect may not keep them.", "With the Fermi level less than 0.60 eV above the valence-band top its energy is below zero, so it would form until it had pushed the Fermi level back.", "The remaining notes are on the crystal's structure and ground state.", "At its size, the gap in r²SCAN+rVV10 is typically 20 to 40% too narrow, by our tests, and can be under half the real one."]}, "run_times": {"this_property": ["Our DFT code, r²SCAN single point, 2 runs (8 atoms): 9 s (54 k-points) and 14 s (225 k-points) on 4 vCPUs (AMD EPYC).", "Our DFT code, r²SCAN single point with band energies (8 atoms, 120 k-points, bands at 124 k-points): 11 s on 16 vCPUs (AMD EPYC).", "Our DFT code, r²SCAN single point with band energies, 2 runs (8 atoms, bands at 4 k-points): 7 s (96 k-points) and 10 s (120 k-points) on 4 vCPUs (AMD EPYC).", "Our DFT code, HSE06 single point with band energies (8 atoms, 105 k-points, bands at 1 k-point): 61 s on 16 vCPUs (AMD EPYC).", "Our DFT code, r²SCAN DFPT Γ-point phonons, permittivity and Born charges with their ground state (8 atoms, 225 k-points, further k-points of its own for the field's response): 78 s on 16 vCPUs (AMD EPYC).", "pydefect, finite-size charge corrections, 18 runs: 2 to 3 s each on 4 vCPUs (AMD EPYC), summing to 49 s.", "Its runs, timed or not, include those on the perfect crystal, and any on an element, but not those behind its hull of competing phases."]}}